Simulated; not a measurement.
{"formula": "BeC4O4·4H2O", "space_group": "Cmcm", "property": "band gap", "method": {"name": "HSE06, without phonons or spin–orbit coupling, but for the values that name the coupling", "program": "dft", "known_error": "In our tests on crystals of molecules or rare-gas atoms, HSE06's gap was 2 to 4.6 eV narrower than our G₀W₀'s and 3.8 narrower than one measured band gap, though 0.3 above one edge of absorption."}, "notes": ["Coordinates of k are in the reciprocal axes of the conventional cell."], "structure": {"cell": {"a": 10.047, "b": 6.48, "c": 12.57}, "sites": [["Be", "4c", 0, 0.1697, 0.25], ["H", "16h", 0.0829, -0.0158, 0.1083], ["H", "16h", 0.1817, 0.35, 0.1849], ["C", "8e", 0.2951, 0, 0], ["C", "8e", 0.4399, 0, 0], ["O", "8f", 0, 0.0405, 0.1399], ["O", "8g", 0.138, 0.2953, 0.25], ["O", "16h", 0.2374, 0.0724, 0.5806]], "relaxed_in": "r²SCAN+rVV10", "starting_structure": "a calculated one from the Materials Cloud three-dimensional crystals database, as copied in the data set Massive Atomic Diversity"}, "values": {"band_gap_eV": 4.61, "gap_type": "indirect", "valence_top_at": "zone-boundary point k = (0.5, 0.5, 0)", "conduction_bottom_at": "zone-boundary point k = (1, 0, 0)", "least_direct_gap_eV": 4.67, "least_direct_gap_at": "zone-boundary point k = (1, 0, 0)", "band_gap_with_spin_orbit_eV": 4.61}, "ground_state": {"method": "r²SCAN+rVV10", "program": "dft", "energy_above_hull_meV_per_atom": 150, "band_gap_eV": 3.44, "magnetic_order": "none"}, "notes_on_the_results": {"notes": ["Spin–orbit coupling doesn't change the gap in r²SCAN on this structure, and so is taken not to change HSE06's."]}, "run_times": {"this_property": ["HSE06 single point with band energies (42 atoms, 16 k-points, bands at 3 k-points): 19 s on 16 vCPUs (AMD EPYC).", "r²SCAN single point (42 atoms, 24 k-points): 10 s on 4 vCPUs (AMD EPYC).", "r²SCAN single point (42 atoms, 96 k-points): 9 s on 16 vCPUs (AMD EPYC).", "r²SCAN single point with band energies, 2 runs (42 atoms, 24 k-points): 6 s (bands at 9 k-points) and 10 s (bands at 51 k-points) on 16 vCPUs (AMD EPYC).", "r²SCAN+SOC single point with band energies (42 atoms, 24 k-points, with a search for the band edges over many further k-points): 20 s on 16 vCPUs (AMD EPYC).", "Together these used 18 vCPU-minutes.", "Of these, the runs added for a study of the band edges with spin–orbit coupling (methods run: r²SCAN, r²SCAN+SOC) used 13 vCPU-minutes.", "A calculation may also rest on runs that weren't added for it."]}}